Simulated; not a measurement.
{"material": "amorphous SiO₂/largely crystalline HfO₂ with an oxide layer of 50% B and 50% Ca", "family": "dipole layers between amorphous silica and largely crystalline hafnia", "design": {"dopant": "Ca", "codopant": "B", "share": 50}, "added_cations_1e14_per_cm2": {"B": 3.63, "Ca": 3.63}, "method": "Learned potentials made this structure. NEP89 quenched the two films, and PET-MAD relaxed them, and then, with every mass set to 25 u, melted the middle of the stack at 5000 K, held it at 3200 K for 4.5 ps, cooled it to 1400 K in 9 ps and then to 100 K, and relaxed it. r²SCAN at 500 eV (PAW, Γ point, dipole correction) then relaxed it for up to 12 steps, towards 0.12 eV/Å. Atoms tagged 0 stayed where the potentials put them, and those tagged 2 moved as one body. The undoped stacks' and crystalline oxides' values were calculated beforehand in the DFT code, with the same PAW files. A threshold shift is the vacuum step of a blank, which is the same stack with a layer of HfO₂, less this stack's.", "check_against_measurements": "This method missed its check: for six elements, differences between mean shifts were 0.32 V off, where 0.25 was allowed and predicting no change gives 0.44. That supports a large change's direction, and not its size. The other quantities are unchecked. No measured shift was compared for B. No measured shift was compared for Ca.", "limits": "There is no silicon channel, gate metal or fixed charge, and the layer was put at the interface by hand. The potentials have no explicit long-range electrostatics. PET-MAD's energies favour large dipoles more than r²SCAN's do, so it probably exaggerates differences between layers. The slab's free faces can set its gap. The melt's height is fixed by an assumed volume for each oxide, which the added thickness mostly repeats.", "note": "This is one small glass. Its step scatters from glass to glass by 0.6 to 1.2 V, depending on the layer, so only the mean of many is a prediction. A state's shares are as the DFT code divides it among the atoms, and another division would give other shares.", "zero_of_the_shifts": "The blank only adds HfO₂ to HfO₂, which should shift nothing, yet its vacuum step lies 0.26 ± 0.05 V from that of the stack with no layer, for an unknown cause. So the zero of these shifts is unsure by about that much, and those from the blank were mostly more negative than the measured ones.", "threshold_shift_of_all_cells_V": {"mean": -0.657, "standard_error": 0.076, "cells": 128, "mean_from_the_stack_with_no_layer": -0.392}, "r2SCAN": {"vacuum_step_hafnia_less_silica_eV": -0.516, "slab_gap_eV": 3.711, "highest_filled_state_shares": {"O": 0.94, "Si": 0.01, "Hf": 0.01, "B": 0.03, "Ca": 0.02}, "lowest_empty_state_shares": {"O": 0.4, "Si": 0.0, "Hf": 0.6, "B": 0.0, "Ca": 0.0}, "threshold_shift_V": -0.946, "largest_force_left_eV_per_angstrom": 0.058, "dopants": {"B": {"effective_coordination_number": 2.9, "oxygen_bond_angstrom": 1.37, "share_of_its_oxygens_on_Si": 0.27, "share_of_its_oxygens_on_Hf": 0.36}, "Ca": {"effective_coordination_number": 4.56, "oxygen_bond_angstrom": 2.33, "share_of_its_oxygens_on_Si": 0.38, "share_of_its_oxygens_on_Hf": 0.5}}, "Si_O_Si_bridges": 44, "oxygens_on_one_Si": 8, "O_O_bonds": 0}, "structure_from_the_learned_potentials": {"cell_angstrom": [10.5, 10.5, 29.0], "elements": "O Si O O O O O O O O O O O Si Si Si O O Si Si O O O O Si Si O Si Si O Si O Si O O O O Si O Si Si O O O Si O O O O O Si O O O O O O O Si O Si O Si O O Si Si Si Si O O O Hf O O Hf Hf O O O O O O O O O O O O Hf O O O Hf O Hf O O O O O O Hf O Hf O O Hf Hf Hf O O Hf O O O Hf Hf O O O O Hf O Hf Hf O Hf O Hf O Hf O O Hf Hf O O O Hf O O O Hf O B O Ca O O O Ca O B Ca B O O Ca B O O", "tags": "011001110001000011001101111100011001001110000010100101100001111000110011111211222221112122211112112122211122112122221122112121221122211222111212111111111111111111", "positions_angstrom": [[9.02, 7.674, 6.272], [8.673, 7.827, 12.469], [1.675, 9.443, 9.954], [6.569, 7.898, 8.882], [5.704, 0.952, 7.923], [3.238, 0.453, 12.492], [7.443, 7.883, 13.492], [2.646, 1.506, 10.166], [7.184, 9.766, 6.334], [5.627, 4.313, 5.706], [6.888, 3.154, 7.59], [2.89, 3.086, 12.365], [9.786, 10.264, 6.231], [10.114, 6.482, 6.61], [3.222, 9.884, 6.552], [6.782, 3.162, 5.962], [2.213, 9.089, 17.794], [5.12, 7.433, 14.903], [4.653, 4.762, 6.971], [9.652, 3.538, 6.246], [5.448, 5.943, 10.451], [0.704, 7.058, 10.692], [3.261, 10.345, 8.104], [6.007, 2.448, 9.951], [5.845, 8.17, 13.674], [1.954, 7.804, 9.957], [5.699, 1.244, 12.108], [1.348, 4.351, 15.973], [9.175, 4.836, 8.868], [6.327, 1.685, 5.472], [5.993, 0.391, 6.4], [6.867, 10.35, 10.068], [2.356, 1.658, 11.803], [0.166, 2.249, 6.105], [3.303, 5.57, 6.547], [0.158, 9.455, 15.281], [5.41, 5.811, 7.937], [2.508, 6.942, 6.964], [8.25, 1.655, 11.346], [4.379, 6.587, 11.501], [7.593, 8.999, 9.564], [2.224, 7.022, 8.556], [3.272, 8.268, 6.472], [9.987, 6.098, 8.202], [8.67, 9.215, 6.762], [1.891, 0.118, 5.93], [8.364, 8.471, 10.939], [4.352, 3.371, 7.808], [6.408, 2.393, 14.764], [10.084, 5.055, 5.8], [0.534, 0.724, 6.634], [9.931, 4.65, 10.308], [1.067, 7.062, 6.252], [4.347, 1.318, 14.558], [5.264, 7.63, 12.289], [8.748, 9.251, 8.384], [8.274, 3.358, 5.39], [9.363, 3.619, 7.83], [5.638, 2.512, 8.396], [3.62, 5.538, 12.487], [6.761, 1.307, 10.889], [5.595, 9.76, 13.653], [0.0, 5.76, 11.375], [4.597, 10.316, 5.832], [0.81, 0.624, 8.264], [6.348, 6.304, 9.137], [2.464, 4.516, 12.996], [4.728, 0.52, 13.166], [2.168, 0.381, 9.153], [7.698, 5.417, 9.132], [0.457, 2.991, 16.014], [3.276, 7.511, 10.791], [0.204, 2.419, 18.075], [3.177, 8.835, 14.774], [7.671, 6.809, 16.085], [2.038, 0.804, 23.177], [1.952, 10.216, 19.423], [3.657, 6.181, 19.445], [3.787, 7.203, 23.609], [3.786, 10.01, 23.549], [7.285, 10.012, 23.557], [7.288, 1.954, 23.608], [3.787, 4.761, 23.554], [5.472, 3.624, 18.381], [7.456, 3.72, 19.955], [9.171, 6.484, 17.925], [9.027, 4.807, 21.601], [0.305, 0.943, 19.504], [9.036, 7.529, 21.793], [9.036, 0.807, 23.179], [5.536, 10.055, 21.596], [9.479, 0.413, 13.733], [0.502, 6.216, 19.644], [5.574, 10.118, 19.52], [0.272, 9.034, 19.92], [2.037, 6.055, 23.182], [9.215, 6.315, 12.209], [9.151, 3.972, 17.949], [9.026, 10.056, 21.595], [8.991, 1.418, 17.882], [7.285, 4.763, 23.563], [5.536, 4.807, 21.6], [5.538, 0.806, 23.181], [7.181, 3.824, 16.486], [5.607, 5.237, 19.5], [5.55, 9.012, 17.853], [3.787, 1.951, 23.607], [0.288, 3.392, 22.081], [9.226, 5.271, 19.553], [2.009, 5.019, 19.527], [2.035, 4.803, 21.599], [7.39, 6.253, 19.646], [3.789, 8.641, 22.078], [2.038, 2.276, 21.79], [5.537, 7.528, 21.796], [2.034, 10.052, 21.594], [3.752, 2.459, 18.214], [3.942, 7.737, 18.093], [0.285, 10.011, 23.547], [0.288, 7.203, 23.607], [5.606, 6.507, 17.951], [7.298, 8.94, 19.943], [0.288, 8.64, 22.077], [3.781, 8.883, 19.945], [7.287, 3.397, 22.084], [9.045, 10.258, 19.366], [7.288, 7.205, 23.61], [3.788, 3.392, 22.081], [0.366, 3.614, 19.826], [7.37, 2.692, 18.256], [0.289, 1.952, 23.606], [9.036, 6.057, 23.184], [5.539, 2.279, 21.795], [8.82, 9.104, 17.81], [7.398, 7.607, 17.967], [5.538, 6.056, 23.185], [9.037, 2.28, 21.793], [0.286, 4.761, 23.552], [3.943, 0.882, 19.363], [8.782, 5.256, 16.232], [3.487, 3.54, 19.932], [2.037, 7.526, 21.792], [2.029, 1.422, 17.713], [7.287, 8.646, 22.081], [3.276, 7.051, 16.361], [5.295, 1.853, 15.407], [0.792, 1.55, 12.024], [9.87, 10.476, 11.441], [6.999, 0.987, 19.29], [0.312, 5.62, 15.95], [8.27, 3.962, 14.487], [0.258, 7.966, 17.045], [2.314, 4.414, 14.626], [3.8, 7.79, 15.298], [9.46, 2.518, 13.14], [7.26, 3.377, 15.196], [9.884, 8.713, 13.077], [2.148, 4.216, 17.492], [2.166, 10.464, 15.696], [9.983, 9.746, 14.158], [0.995, 4.955, 12.384], [5.071, 1.8, 16.735]]}, "structure_after_r2SCAN": {"cell_angstrom": [10.5, 10.5, 29.0], "elements": "O Si O O O O O O O O O O O Si Si Si O O Si Si O O O O Si Si O Si Si O Si O Si O O O O Si O Si Si O O O Si O O O O O Si O O O O O O O Si O Si O Si O O Si Si Si Si O O O Hf O O Hf Hf O O O O O O O O O O O O Hf O O O Hf O Hf O O O O O O Hf O Hf O O Hf Hf Hf O O Hf O O O Hf Hf O O O O Hf O Hf Hf O Hf O Hf O Hf O O Hf Hf O O O Hf O O O Hf O B O Ca O O O Ca O B Ca B O O Ca B O O", "tags": "011001110001000011001101111100011001001110000010100101100001111000110011111211222221112122211112112122211122112122221122112121221122211222111212111111111111111111", "positions_angstrom": [[9.02, 7.674, 6.272], [8.767, 7.818, 12.372], [1.63, 9.462, 9.942], [6.569, 7.898, 8.882], [5.704, 0.952, 7.923], [3.415, 0.598, 12.608], [7.49, 7.865, 13.305], [2.743, 1.464, 10.159], [7.184, 9.766, 6.334], [5.627, 4.313, 5.706], [6.888, 3.154, 7.59], [3.054, 3.181, 12.186], [9.786, 10.264, 6.231], [10.114, 6.482, 6.61], [3.222, 9.884, 6.552], [6.782, 3.162, 5.962], [2.482, 9.42, 17.479], [5.158, 7.439, 14.732], [4.653, 4.762, 6.971], [9.652, 3.538, 6.246], [5.497, 5.99, 10.471], [0.79, 7.035, 10.695], [3.261, 10.345, 8.104], [6.068, 2.453, 9.934], [5.936, 8.241, 13.577], [1.974, 7.836, 9.935], [5.863, 1.296, 12.104], [1.494, 4.508, 15.681], [9.175, 4.836, 8.868], [6.327, 1.685, 5.472], [5.993, 0.391, 6.4], [6.903, 10.349, 10.067], [2.514, 1.703, 11.793], [0.166, 2.249, 6.105], [3.303, 5.57, 6.547], [0.362, 9.433, 15.136], [5.41, 5.811, 7.937], [2.508, 6.942, 6.964], [8.39, 1.658, 11.246], [4.436, 6.76, 11.427], [7.608, 8.994, 9.554], [2.224, 7.022, 8.556], [3.272, 8.268, 6.472], [9.987, 6.098, 8.202], [8.67, 9.215, 6.762], [1.891, 0.118, 5.93], [8.467, 8.455, 10.854], [4.352, 3.371, 7.808], [6.869, 2.427, 14.601], [10.084, 5.055, 5.8], [0.534, 0.724, 6.634], [9.974, 4.635, 10.275], [1.067, 7.062, 6.252], [4.72, 1.456, 14.614], [5.283, 7.872, 12.161], [8.748, 9.251, 8.384], [8.274, 3.358, 5.39], [9.363, 3.619, 7.83], [5.638, 2.512, 8.396], [3.652, 5.701, 12.352], [6.88, 1.329, 10.852], [5.809, 9.842, 13.699], [0.064, 5.734, 11.338], [4.597, 10.316, 5.832], [0.81, 0.624, 8.264], [6.348, 6.304, 9.137], [2.597, 4.59, 12.835], [4.943, 0.607, 13.214], [2.168, 0.381, 9.153], [7.698, 5.417, 9.132], [0.651, 3.114, 15.661], [3.372, 7.673, 10.659], [0.398, 2.7, 17.758], [3.32, 8.95, 14.528], [7.83, 7.145, 15.75], [2.255, 1.113, 22.811], [2.179, 10.562, 19.081], [3.872, 6.473, 19.135], [4.004, 7.512, 23.243], [4.004, 10.319, 23.184], [7.503, 10.321, 23.191], [7.506, 2.262, 23.242], [4.005, 5.07, 23.189], [5.638, 3.98, 18.031], [7.64, 4.025, 19.57], [9.321, 6.736, 17.557], [9.245, 5.116, 21.235], [0.502, 1.26, 19.182], [9.254, 7.838, 21.428], [9.254, 1.116, 22.814], [5.753, 10.364, 21.23], [9.597, 0.381, 13.659], [0.729, 6.526, 19.122], [5.817, 10.437, 19.161], [0.516, 9.333, 19.526], [2.255, 6.364, 22.816], [9.289, 6.298, 12.161], [9.336, 4.232, 17.563], [9.244, 10.365, 21.23], [9.184, 1.7, 17.528], [7.503, 5.072, 23.197], [5.754, 5.116, 21.234], [5.756, 1.115, 22.815], [7.316, 4.186, 16.126], [5.85, 5.564, 19.166], [5.758, 9.334, 17.492], [4.004, 2.26, 23.241], [0.505, 3.701, 21.716], [9.426, 5.525, 19.172], [2.228, 5.316, 19.169], [2.252, 5.112, 21.233], [7.624, 6.564, 19.316], [4.007, 8.95, 21.713], [2.256, 2.585, 21.424], [5.755, 7.837, 21.43], [2.252, 10.361, 21.228], [3.992, 2.742, 17.906], [4.165, 8.046, 17.802], [0.502, 10.32, 23.181], [0.506, 7.512, 23.241], [5.813, 6.836, 17.632], [7.496, 9.236, 19.588], [0.505, 8.949, 21.712], [4.027, 9.187, 19.593], [7.505, 3.706, 21.718], [9.234, 10.585, 19.016], [7.506, 7.514, 23.244], [4.005, 3.701, 21.715], [0.55, 3.94, 19.492], [7.518, 2.946, 17.878], [0.506, 2.261, 23.24], [9.253, 6.366, 22.819], [5.757, 2.588, 21.43], [9.043, 9.388, 17.502], [7.603, 7.926, 17.634], [5.756, 6.365, 22.82], [9.255, 2.589, 21.428], [0.504, 5.07, 23.187], [4.187, 1.197, 19.064], [8.931, 5.577, 15.867], [3.661, 3.793, 19.567], [2.255, 7.835, 21.426], [2.266, 1.682, 17.422], [7.504, 8.954, 21.716], [3.296, 7.219, 16.195], [5.792, 1.939, 15.341], [0.961, 1.546, 12.05], [9.979, 10.489, 11.388], [7.274, 1.291, 19.04], [0.473, 5.765, 15.589], [8.525, 4.163, 14.18], [0.539, 8.138, 17.065], [2.573, 4.515, 14.45], [3.849, 7.879, 15.096], [9.637, 2.491, 13.149], [7.541, 3.591, 14.917], [9.977, 8.692, 12.982], [2.258, 4.409, 17.196], [2.272, 10.595, 15.428], [10.122, 9.714, 14.065], [1.074, 4.917, 12.309], [5.726, 1.963, 16.692]]}, "run_times": ["melt and quench of 2 cells with the learned potential PET-MAD, 64 runs (162 atoms): 2,116 to 6,489 s each on 4 vCPUs (AMD EPYC, Intel Xeon).", "r²SCAN relaxation, 128 runs (162 atoms): 113 to 1,052 s each on 16 vCPUs (AMD EPYC, Intel Xeon).", "HSE06 single point, 4 runs (162 atoms): 430 to 796 s each on 16 vCPUs (AMD EPYC, Intel Xeon)."]}